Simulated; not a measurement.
{"material": "amorphous Ti₀.₆Al₀.₄O₁.₈ on monolayer MoS₂", "family": "amorphous insulators on monolayer channels", "design": {"channel": "MoS2", "host": "Ti", "guest": "Al", "share": 0.4, "nitrogen": 0}, "what": "one periodic stack of amorphous Ti₀.₆Al₀.₄O₁.₈ and monolayer MoS₂, with two interfaces", "formula": "Al18Mo12Ti27H8O85S24", "method": "A stack is periodic, with one perfect trigonal prismatic sheet of 12 formula units between the two faces of a film of the insulator. The film was melted and quenched alone by the learned potential PET-MAD, with every mass set to 25 u, and four hydrogens on each face, which extra anions balance (two H₂O in an oxide). Restraints kept it within 21 Å, the anions apart, and each hydrogen on an anion near its face. That potential, with D3's dispersion, laid the sheet on the film and set the stack's height. Then r²SCAN+rVV10 relaxed its atoms for up to about eight steps at Γ, and r²SCAN at one other k-point lined up the sheet and the film's middle by the potentials at their atoms. The insulator's edges are medians over 6 cells of the glass alone, which PET-MAD quenched and r²SCAN relaxed. They are from PBE0 with 1/ε∞ of exact exchange, in one snapshot of PET-MAD's zero-point and 300 K vibrations. The sheet is cut from the 2H crystal, as r²SCAN+rVV10 relaxes that. Its edges are the free sheet's in HSE06, each moved as spin–orbit coupling moves r²SCAN's. The code is our DFT code, but for the crystal, the spin–orbit shifts and the glass's ε∞, which are VASP's.", "check_against_measurements": {"summary": "This method failed its check, against 20 barriers for holes by photoemission on MoS₂ and WS₂ of one or more layers. A change of insulator was 1.31 eV off (root mean square), where 0.5 was allowed and predicting no change gives 1.28. The values were 1.0 eV off, and the worst, one each of TiO₂ and ZnO, 2.5 eV. Three changes of channel on silica were 0.95 eV off, against 0.57. Six conduction edges by internal photoemission were from 0.4 eV too low to 1.4 eV too high. These figures are from before hydrogen was tethered to the anions in the melt. The channel's gap, which the barrier for electrons subtracts, is unchecked, as are the density, the permittivity and the bonds.", "properties": {}}, "caveats": ["The barriers rest on the dipoles of the film's faces, which the potential and the assumed amount of hydrogen set, and the standard errors leave that out. The potential feels no long-range field, and nothing keeps a film unpolarised. So a stack's barriers are for the film's middle, between faces whose own can differ by 2 eV. An insulator that is grown on a sheet may meet it quite differently, and its screening of the sheet's gap isn't included.", "A stack has a gap if r²SCAN gives it over 0.3 eV at its one k-point. The others are averaged in, and the mean is unsound if they are the majority.", "By our own rule, a cell is partly crystallised if its cations' strongest Bragg peak is over half a perfect crystal's. Glassy ones have 0.15 to 0.4 of it, and some lie between.", "The hybrid's gaps of these glasses can miss those of real films by about 2 eV either way. Silica's is 9.9 eV against a measured 8.9 (Afanas'ev and Stesmans, 2000).", "The quick quench leaves defects in some films, such as molecules of water, or silicon with under four anions."], "against_photoemission": "This very pair wasn't compared. In the check's TiO₂ on monolayer MoS₂, the barrier for holes is within 0.1 eV of one group's measured value. In the check's TiO₂ on multilayer MoS₂, the barrier for holes is 2.49 eV above one group's measured value. Those two groups' measurements conflict by about 2.5 eV, once the calculated change with thickness is allowed for. This design may miss by another amount.", "this_stack": {"electron_barrier_ev": 0.723, "hole_barrier_ev": 2.535, "r2scan_gap_at_one_k_point_ev": 1.493}, "mean_of_all_stacks": {"electron_barrier_ev": 0.74, "hole_barrier_ev": 2.517, "percent_with_a_gap": 100.0}, "partly_crystallised": false, "strongest_bragg_peak_of_the_cations": 0.301, "closest_pair_across_without_hydrogen": {"atoms": "S–O", "angstrom": 2.78}, "hydrogens_on_no_anion": 0, "quench_ps": 14.4, "structure_from_learned_potential": {"lattice_angstrom": [[11.0, 0.0, 0.0], [-5.5, 9.526, 0.0], [0.0, 0.0, 24.579]], "sites_fractional": [["Mo", 0.1703, 0.6744, 0.0703], ["S", 0.8371, 0.34, 0.006], ["S", 0.8355, 0.3399, 0.1321], ["Mo", 0.3367, 0.0061, 0.0694], ["S", 0.0043, 0.6719, 0.006], ["S", 0.003, 0.6737, 0.1328], ["Mo", 0.1697, 0.1721, 0.069], ["S", 0.8368, 0.8398, 0.0054], ["S", 0.8399, 0.842, 0.1315], ["Mo", 0.3382, 0.5071, 0.0697], ["S", 0.0033, 0.1733, 0.0058], ["S", 0.0037, 0.1725, 0.1319], ["Mo", 0.5049, 0.8407, 0.0699], ["S", 0.1714, 0.5092, 0.0077], ["S", 0.1716, 0.5077, 0.1326], ["Mo", 0.5041, 0.3392, 0.0699], ["S", 0.1704, 0.006, 0.0053], ["S", 0.1681, 0.0044, 0.1317], ["Mo", 0.6712, 0.6736, 0.0692], ["S", 0.3384, 0.3404, 0.0066], ["S", 0.3365, 0.3391, 0.1327], ["Mo", 0.8367, 0.0068, 0.0688], ["S", 0.5039, 0.6737, 0.0064], ["S", 0.5051, 0.6743, 0.1329], ["Mo", 0.6699, 0.1725, 0.0691], ["S", 0.3373, 0.8392, 0.0066], ["S", 0.3382, 0.8413, 0.1333], ["Mo", 0.8377, 0.5068, 0.0694], ["S", 0.5036, 0.1732, 0.0061], ["S", 0.5035, 0.1722, 0.1328], ["Mo", 0.0035, 0.8386, 0.0684], ["S", 0.6708, 0.5061, 0.0063], ["S", 0.6713, 0.507, 0.133], ["Mo", 0.0034, 0.3398, 0.0694], ["S", 0.6697, 0.0062, 0.0059], ["S", 0.6716, 0.0079, 0.1327], ["Ti", 0.2912, 0.6724, 0.5289], ["Ti", 0.9336, 0.0233, 0.6897], ["Ti", 0.1518, 0.2399, 0.8655], ["O", 0.7407, 0.0881, 0.8188], ["Ti", 0.1499, 0.3644, 0.7289], ["O", 0.7697, 0.0275, 0.4478], ["Ti", 0.0196, 0.5828, 0.7092], ["O", 0.6992, 0.6486, 0.7111], ["O", 0.0221, 0.0776, 0.2581], ["O", 0.2748, 0.5702, 0.4594], ["O", 0.379, 0.7467, 0.3652], ["Al", 0.5929, 0.3219, 0.6196], ["Al", 0.1551, 0.7893, 0.6327], ["Al", 0.3961, 0.0177, 0.4965], ["O", 0.2993, 0.2215, 0.8438], ["O", 0.6612, 0.3309, 0.5528], ["O", 0.7991, 0.3335, 0.4342], ["O", 0.0565, 0.5209, 0.8799], ["O", 0.7788, 0.5394, 0.4633], ["O", 0.6458, 0.9919, 0.5674], ["O", 0.5886, 0.12, 0.497], ["O", 0.5298, 0.1887, 0.8181], ["O", 0.4291, 0.4284, 0.5462], ["Ti", 0.4397, 0.6676, 0.4104], ["Ti", 0.3864, 0.474, 0.2998], ["O", 0.4139, 0.0023, 0.4257], ["Ti", 0.6325, 0.3702, 0.3083], ["O", 0.0884, 0.2883, 0.8052], ["O", 0.1988, 0.7668, 0.7021], ["O", 0.979, 0.0795, 0.8649], ["O", 0.5051, 0.3126, 0.452], ["O", 0.2059, 0.9671, 0.618], ["O", 0.9733, 0.6866, 0.6509], ["O", 0.3711, 0.9556, 0.3089], ["O", 0.0613, 0.4794, 0.3827], ["Ti", 0.6078, 0.1048, 0.781], ["O", 0.9749, 0.6692, 0.3794], ["O", 0.8063, 0.0635, 0.6503], ["Al", 0.3735, 0.2968, 0.4963], ["O", 0.9931, 0.3345, 0.2335], ["Al", 0.1655, 0.0433, 0.5572], ["O", 0.9243, 0.0516, 0.5348], ["Ti", 0.3483, 0.0513, 0.3636], ["Ti", 0.9091, 0.1061, 0.8013], ["O", 0.1874, 0.6619, 0.6022], ["O", 0.6654, 0.2202, 0.2629], ["Al", 0.847, 0.3148, 0.2702], ["Ti", 0.0277, 0.2602, 0.5329], ["Al", 0.2762, 0.1081, 0.6693], ["O", 0.3203, 0.8518, 0.5252], ["Ti", 0.0331, 0.8065, 0.4508], ["O", 0.2679, 0.7344, 0.8213], ["O", 0.3162, 0.3764, 0.7452], ["O", 0.3038, 0.1391, 0.2277], ["O", 0.1658, 0.9583, 0.4099], ["O", 0.1555, 0.4493, 0.5514], ["Al", 0.3597, 0.7794, 0.2964], ["O", 0.5594, 0.4264, 0.7658], ["O", 0.0764, 0.2327, 0.3612], ["O", 0.8499, 0.7863, 0.4371], ["Al", 0.7191, 0.5007, 0.7323], ["O", 0.2786, 0.1661, 0.3465], ["O", 0.6845, 0.6106, 0.584], ["O", 0.3314, 0.475, 0.3723], ["Ti", 0.7882, 0.6686, 0.6416], ["O", 0.5126, 0.4129, 0.2758], ["O", 0.9579, 0.2087, 0.7219], ["Ti", 0.4136, 0.2458, 0.7866], ["O", 0.229, 0.3645, 0.2684], ["O", 0.439, 0.6758, 0.555], ["O", 0.3509, 0.12, 0.7325], ["Ti", 0.489, 0.5439, 0.7196], ["O", 0.0517, 0.9025, 0.514], ["O", 0.4727, 0.9342, 0.7549], ["Ti", 0.1609, 0.4117, 0.4147], ["O", 0.5532, 0.5924, 0.4615], ["O", 0.7091, 0.4537, 0.6636], ["O", 0.5116, 0.8215, 0.4574], ["O", 0.185, 0.3814, 0.9101], ["O", 0.5501, 0.9057, 0.2787], ["O", 0.8063, 0.9334, 0.3306], ["O", 0.855, 0.8673, 0.6374], ["O", 0.6577, 0.0529, 0.3664], ["O", 0.5322, 0.2003, 0.3453], ["Ti", 0.9449, 0.5192, 0.4253], ["O", 0.7186, 0.8088, 0.526], ["Ti", 0.5925, 0.9986, 0.4371], ["O", 0.7318, 0.7921, 0.2496], ["O", 0.174, 0.6895, 0.2827], ["O", 0.8867, 0.5485, 0.7567], ["Ti", 0.8122, 0.2304, 0.669], ["O", 0.4062, 0.2544, 0.6314], ["Al", 0.5639, 0.622, 0.5353], ["O", 0.2333, 0.27, 0.4539], ["Ti", 0.3327, 0.7546, 0.7509], ["O", 0.0165, 0.3018, 0.4646], ["O", 0.0573, 0.6565, 0.4744], ["O", 0.6468, 0.1909, 0.631], ["Al", 0.6173, 0.7964, 0.302], ["O", 0.4372, 0.652, 0.277], ["O", 0.6015, 0.6964, 0.3645], ["O", 0.4372, 0.6726, 0.7379], ["O", 0.8822, 0.2093, 0.3135], ["Al", 0.1147, 0.4796, 0.6162], ["O", 0.4521, 0.5084, 0.6518], ["Ti", 0.006, 0.6604, 0.3044], ["Al", 0.9076, 0.9087, 0.2766], ["O", 0.1758, 0.2103, 0.5702], ["Ti", 0.6918, 0.6193, 0.415], ["O", 0.1876, 0.389, 0.6514], ["O", 0.9638, 0.428, 0.6599], ["O", 0.68, 0.4938, 0.3624], ["O", 0.9757, 0.7956, 0.2813], ["O", 0.3265, 0.1204, 0.5201], ["Ti", 0.6704, 0.3498, 0.4763], ["Al", 0.6898, 0.1708, 0.5608], ["O", 0.852, 0.4739, 0.2873], ["Al", 0.5701, 0.0678, 0.3051], ["O", 0.1462, 0.5305, 0.741], ["Ti", 0.7703, 0.9439, 0.5801], ["O", 0.8856, 0.9597, 0.7582], ["O", 0.7233, 0.2324, 0.7305], ["Al", 0.0519, 0.2385, 0.2831], ["O", 0.8798, 0.2592, 0.5696], ["Al", 0.8503, 0.93, 0.4762], ["Al", 0.3247, 0.3648, 0.6081], ["Ti", 0.1544, 0.1376, 0.4008], ["O", 0.9713, 0.0329, 0.4213], ["Ti", 0.8561, 0.0868, 0.3741], ["O", 0.119, 0.1071, 0.6819], ["H", 0.7031, 0.7395, 0.2164], ["H", 0.3639, 0.2305, 0.2434], ["H", 0.2097, 0.115, 0.2397], ["H", 0.0578, 0.4078, 0.2095], ["H", 0.3076, 0.8158, 0.8444], ["H", 0.1265, 0.5943, 0.8564], ["H", 0.1342, 0.4327, 0.9014], ["H", 0.973, 0.4733, 0.8581]]}, "structure_after_r2scan": {"lattice_angstrom": [[11.0, 0.0, 0.0], [-5.5, 9.526, 0.0], [0.0, 0.0, 24.579]], "sites_fractional": [["Mo", 0.1817, 0.6891, 0.0713], ["S", 0.8481, 0.3545, 0.0067], ["S", 0.8473, 0.355, 0.1335], ["Mo", 0.3483, 0.0218, 0.0706], ["S", 0.0158, 0.687, 0.0064], ["S", 0.0142, 0.6889, 0.134], ["Mo", 0.1818, 0.1877, 0.07], ["S", 0.8472, 0.8544, 0.006], ["S", 0.8508, 0.8562, 0.1327], ["Mo", 0.3489, 0.5211, 0.0709], ["S", 0.0146, 0.1882, 0.0067], ["S", 0.0152, 0.1872, 0.1331], ["Mo", 0.5151, 0.8548, 0.0709], ["S", 0.1829, 0.5238, 0.0083], ["S", 0.182, 0.5217, 0.1342], ["Mo", 0.515, 0.3543, 0.071], ["S", 0.1827, 0.0218, 0.0059], ["S", 0.1789, 0.019, 0.1327], ["Mo", 0.6816, 0.6882, 0.0703], ["S", 0.35, 0.3553, 0.0072], ["S", 0.3476, 0.3533, 0.1343], ["Mo", 0.8481, 0.0216, 0.0699], ["S", 0.5143, 0.6879, 0.0071], ["S", 0.5157, 0.6882, 0.1343], ["Mo", 0.681, 0.1877, 0.0704], ["S", 0.3483, 0.8546, 0.0074], ["S", 0.3489, 0.856, 0.1348], ["Mo", 0.8485, 0.5219, 0.0702], ["S", 0.5147, 0.1883, 0.007], ["S", 0.5148, 0.1874, 0.1343], ["Mo", 0.0149, 0.8542, 0.0689], ["S", 0.6811, 0.521, 0.007], ["S", 0.6824, 0.5221, 0.1343], ["Mo", 0.015, 0.3548, 0.0704], ["S", 0.6805, 0.0209, 0.0068], ["S", 0.6825, 0.0219, 0.1342], ["Ti", 0.2879, 0.6684, 0.5288], ["Ti", 0.9228, 0.0178, 0.6897], ["Ti", 0.1479, 0.2396, 0.865], ["O", 0.7361, 0.0883, 0.8186], ["Ti", 0.1416, 0.3617, 0.7282], ["O", 0.7705, 0.0151, 0.4479], ["Ti", 0.0136, 0.5809, 0.709], ["O", 0.6907, 0.6413, 0.7113], ["O", 0.022, 0.0724, 0.2587], ["O", 0.2705, 0.5656, 0.4598], ["O", 0.3777, 0.7434, 0.3652], ["Al", 0.5837, 0.3149, 0.6206], ["Al", 0.1482, 0.7855, 0.6313], ["Al", 0.3919, 0.0116, 0.4947], ["O", 0.2908, 0.2153, 0.8422], ["O", 0.6497, 0.3239, 0.5538], ["O", 0.7991, 0.3301, 0.437], ["O", 0.0652, 0.5317, 0.8827], ["O", 0.7733, 0.535, 0.4643], ["O", 0.6317, 0.9819, 0.5689], ["O", 0.5846, 0.1141, 0.4975], ["O", 0.52, 0.1798, 0.8163], ["O", 0.4224, 0.4233, 0.5454], ["Ti", 0.4368, 0.664, 0.4109], ["Ti", 0.3892, 0.4722, 0.3012], ["O", 0.4161, 0.9994, 0.4244], ["Ti", 0.6373, 0.3678, 0.3076], ["O", 0.0823, 0.2863, 0.8047], ["O", 0.1944, 0.7652, 0.7005], ["O", 0.9744, 0.0807, 0.8656], ["O", 0.5031, 0.3082, 0.4512], ["O", 0.1951, 0.9613, 0.6147], ["O", 0.9666, 0.6832, 0.6503], ["O", 0.3767, 0.9533, 0.3082], ["O", 0.0553, 0.4721, 0.3844], ["Ti", 0.6047, 0.1028, 0.7792], ["O", 0.9745, 0.6676, 0.3783], ["O", 0.799, 0.0606, 0.6498], ["Al", 0.371, 0.2922, 0.4954], ["O", 0.0041, 0.3391, 0.2361], ["Al", 0.1556, 0.0381, 0.5537], ["O", 0.9124, 0.0493, 0.5383], ["Ti", 0.3549, 0.0512, 0.3624], ["Ti", 0.9045, 0.1054, 0.802], ["O", 0.1818, 0.6589, 0.6013], ["O", 0.6698, 0.2174, 0.2628], ["Al", 0.8515, 0.3115, 0.2699], ["Ti", 0.0202, 0.2556, 0.5349], ["Al", 0.2646, 0.1008, 0.6673], ["O", 0.3114, 0.8463, 0.5239], ["Ti", 0.0294, 0.8026, 0.4452], ["O", 0.2669, 0.7375, 0.8187], ["O", 0.3063, 0.3699, 0.7437], ["O", 0.3161, 0.1412, 0.2297], ["O", 0.1678, 0.9545, 0.408], ["O", 0.1477, 0.4472, 0.5507], ["Al", 0.3631, 0.7764, 0.2958], ["O", 0.5486, 0.4159, 0.7639], ["O", 0.0779, 0.2311, 0.3613], ["O", 0.8451, 0.7794, 0.4337], ["Al", 0.7108, 0.494, 0.7325], ["O", 0.2829, 0.1653, 0.3461], ["O", 0.6779, 0.6035, 0.5834], ["O", 0.3278, 0.472, 0.373], ["Ti", 0.779, 0.6609, 0.6416], ["O", 0.5187, 0.4143, 0.2771], ["O", 0.9501, 0.2053, 0.7216], ["Ti", 0.4039, 0.236, 0.7851], ["O", 0.2343, 0.357, 0.2698], ["O", 0.436, 0.6727, 0.5555], ["O", 0.3373, 0.1109, 0.7307], ["Ti", 0.4797, 0.5364, 0.7189], ["O", 0.0305, 0.9082, 0.5083], ["O", 0.4742, 0.9335, 0.75], ["Ti", 0.1582, 0.405, 0.4155], ["O", 0.547, 0.5869, 0.4611], ["O", 0.7014, 0.4478, 0.6636], ["O", 0.5075, 0.8172, 0.4585], ["O", 0.1892, 0.3844, 0.909], ["O", 0.5551, 0.9017, 0.2794], ["O", 0.8048, 0.9239, 0.3302], ["O", 0.838, 0.8578, 0.6389], ["O", 0.6608, 0.0498, 0.3675], ["O", 0.5377, 0.1984, 0.3451], ["Ti", 0.9397, 0.5147, 0.4248], ["O", 0.7174, 0.8038, 0.5252], ["Ti", 0.5975, 0.9954, 0.4386], ["O", 0.7321, 0.7785, 0.2505], ["O", 0.1765, 0.6854, 0.2829], ["O", 0.8802, 0.5461, 0.7561], ["Ti", 0.8076, 0.228, 0.6678], ["O", 0.3968, 0.2482, 0.6306], ["Al", 0.5592, 0.6171, 0.5345], ["O", 0.2347, 0.2688, 0.4518], ["Ti", 0.3312, 0.7557, 0.7484], ["O", 0.0138, 0.2904, 0.4656], ["O", 0.0517, 0.6573, 0.4731], ["O", 0.6375, 0.1841, 0.6319], ["Al", 0.6183, 0.7887, 0.3014], ["O", 0.4352, 0.6475, 0.2767], ["O", 0.5952, 0.6858, 0.3636], ["O", 0.4292, 0.6663, 0.7363], ["O", 0.8818, 0.201, 0.3128], ["Al", 0.109, 0.4776, 0.6159], ["O", 0.4444, 0.5033, 0.6508], ["Ti", 0.0085, 0.657, 0.3032], ["Al", 0.9077, 0.9027, 0.2758], ["O", 0.1691, 0.2063, 0.5678], ["Ti", 0.6864, 0.6119, 0.4146], ["O", 0.1794, 0.3833, 0.6499], ["O", 0.9586, 0.4268, 0.6595], ["O", 0.6864, 0.4883, 0.3634], ["O", 0.9802, 0.793, 0.2804], ["O", 0.318, 0.1124, 0.5173], ["Ti", 0.6675, 0.3467, 0.4777], ["Al", 0.6801, 0.1628, 0.562], ["O", 0.8552, 0.4707, 0.2872], ["Al", 0.5756, 0.0645, 0.3049], ["O", 0.1401, 0.5286, 0.74], ["Ti", 0.7567, 0.9335, 0.5804], ["O", 0.8798, 0.9585, 0.759], ["O", 0.7195, 0.2337, 0.7299], ["Al", 0.0548, 0.2344, 0.2833], ["O", 0.8698, 0.2561, 0.571], ["Al", 0.8633, 0.9251, 0.4791], ["Al", 0.3173, 0.36, 0.607], ["Ti", 0.1567, 0.1354, 0.3992], ["O", 0.9726, 0.0275, 0.4198], ["Ti", 0.8556, 0.0776, 0.3739], ["O", 0.1068, 0.0989, 0.679], ["H", 0.705, 0.713, 0.2209], ["H", 0.3719, 0.2363, 0.2429], ["H", 0.2208, 0.115, 0.2403], ["H", 0.0733, 0.4161, 0.2145], ["H", 0.3067, 0.817, 0.8431], ["H", 0.131, 0.5998, 0.8564], ["H", 0.1397, 0.4384, 0.9034], ["H", 0.976, 0.4853, 0.8644]]}, "definitions": "The barrier for holes is the channel's valence edge less the insulator's, and that for electrons is the insulator's conduction edge less the channel's. By our own rule, the glass's valence edge passes over one filled level for every 20 anions, which in oxides usually puts it 0.2 to 0.7 eV under the highest, and with nitrogen can put it further. Its conduction edge passes over up to as many empty levels that are spread over fewer than ten atoms.", "run_times": ["r²SCAN and HSE06 on the channel in our DFT code, 2 runs (3 to 12 atoms): 8 to 30 s each on 16 vCPUs (AMD EPYC, Intel Xeon).", "melt, quench and vibrations of the glass with PET-MAD, 6 runs (112 atoms): 2,667 to 2,996 s each on 4 vCPUs (AMD EPYC).", "r²SCAN relaxation of the glass in our DFT code, 6 runs (112 atoms): 187 to 575 s each on 16 vCPUs (AMD EPYC, Intel Xeon).", "levels of the glass in our DFT code, once with HSE06 and twice with dielectric-dependent PBE0, 6 runs (112 atoms): 313 to 1,207 s each on 16 vCPUs (AMD EPYC, Intel Xeon).", "melt and quench of the film with PET-MAD, 16 runs (138 atoms): 1,746 to 2,521 s each on 4 vCPUs (AMD EPYC).", "relaxation of the sheet on the film with PET-MAD and D3, 16 runs (174 atoms): 382 to 803 s each on 4 vCPUs (AMD EPYC).", "r²SCAN+rVV10 relaxation of the stack in our DFT code, 16 runs (174 atoms): 87 to 188 s each on 16 vCPUs (AMD EPYC, Intel Xeon)."]}